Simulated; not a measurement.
{"material": "amorphous Nb₀.₈Si₀.₂O₂.₄ on Si", "family": "amorphous insulators on silicon, germanium and other cubic channels", "design": {"channel": "Si", "host": "Nb", "guest": "Si", "share": 0.2, "nitrogen": 0}, "what": "one cell of amorphous Nb₀.₈Si₀.₂O₂.₄", "formula": "Nb24O72Si6", "method": "Quenched from the melt with the learned potential PET-MAD, which also gave the vibrations, and relaxed with its cell in r²SCAN (our DFT code). The gap with vibrations is from one snapshot, so its difference from the gap at rest is noisy. A gap is at Γ. It passes over one filled level for every 20 anions, and up to as many empty ones that are spread over fewer than ten atoms. The number of empty levels that are passed over is 0 in r²SCAN, 0 in HSE06, and in dielectric-dependent PBE0 0 at rest and 1 in the snapshot. So those four gaps may not all end on the same level. With no empty level passed over in each, and the same filled ones, the gaps would be 3.60, 4.63, 5.63 and 5.13 eV. Our DFT code is version 0.2.0, and VASP is version 6.6.1, in our patched build r10. PET-MAD gives forces in two ways, as the gradient of its energy and by a quicker direct prediction, which needn't agree with it. This cell was quenched with the gradient, and the glasses in the method's own check against measurements with the direct forces. The optical permittivity is from r²SCAN in VASP.", "check_against_measurements": {"summary": "This method failed its check, against internal photoemission from one group on 12 channels and photoemission from seven groups on silicon. Between channels, a change in the insulator's conduction edge over the channel's valence edge was 0.68 eV off (root mean square), where 0.5 was allowed and predicting no change gives 0.70. A change of insulator was 0.69 eV off for electrons, against 0.64, and 0.87 for holes, against 0.92. Without silica, both were about twice as far off as predicting no change. Against internal photoemission, the conduction edges of insulators other than silica lay 0.5 eV too low on silicon, on average, and 0.5 eV too high on germanium. Barriers for holes were 0.7 eV too high on average, and Al₂O₃'s and HfO₂'s on silicon 0.9 to 2.3 eV too high. Nine of the alloy channels weren't compared, SiGe among them. The channel's gap, which the barrier for electrons subtracts, is unchecked, as are the density, the permittivity and the bonds.", "properties": {}}, "caveats": ["By our own rule, a cell is partly crystallised if its cations' strongest Bragg peak is over half a perfect crystal's. Glassy ones have 0.15 to 0.4 of it, and some lie between.", "The hybrid's gaps of these glasses can miss those of real films by about 2 eV either way. Silica's is 9.9 eV against a measured 8.9 (Afanas'ev and Stesmans, 2000)."], "quench_ps": 14.1, "partly_crystallised": false, "density_g_cm3": 3.579, "optical_permittivity_zz": 3.641, "gap_ev": {"r2scan": 3.599, "hse06": 4.633, "dielectric_dependent_pbe0": 5.626, "dielectric_dependent_pbe0_with_vibrations": 5.445}, "cations": {"Nb": {"anions_around": 5.292, "median_bond_angstrom": 1.929}, "Si": {"anions_around": 4.0, "median_bond_angstrom": 1.62}}, "largest_force_left_ev_angstrom": 0.045, "structure_from_learned_potential": {"lattice_angstrom": [[11.857, 0.0, 0.0], [0.0, 11.857, 0.0], [0.0, 0.0, 11.857]], "sites_fractional": [["Nb", 0.8144, 0.5172, 0.3153], ["O", 0.2103, 0.1894, 0.3668], ["Nb", 0.6085, 0.4166, 0.6334], ["O", 0.0438, 0.4595, 0.5598], ["Si", 0.5396, 0.2455, 0.0151], ["O", 0.9475, 0.5582, 0.3846], ["O", 0.4687, 0.6849, 0.0773], ["Nb", 0.018, 0.9065, 0.317], ["O", 0.3247, 0.9998, 0.3964], ["O", 0.2698, 0.5815, 0.1398], ["O", 0.9281, 0.0744, 0.7418], ["Nb", 0.7698, 0.2557, 0.1816], ["O", 0.4102, 0.7942, 0.6649], ["O", 0.2923, 0.9962, 0.882], ["O", 0.3769, 0.7714, 0.2731], ["Nb", 0.7934, 0.7956, 0.4841], ["Si", 0.2397, 0.0291, 0.004], ["Nb", 0.6317, 0.0149, 0.1665], ["Nb", 0.3276, 0.9191, 0.7421], ["Nb", 0.8144, 0.749, 0.1782], ["O", 0.8117, 0.2336, 0.8361], ["O", 0.0155, 0.5412, 0.0792], ["O", 0.4521, 0.3727, 0.7509], ["O", 0.5599, 0.3779, 0.0017], ["O", 0.5203, 0.511, 0.2103], ["O", 0.2535, 0.327, 0.1718], ["O", 0.9964, 0.2872, 0.7263], ["O", 0.3035, 0.3664, 0.9493], ["O", 0.4305, 0.2767, 0.339], ["Nb", 0.0403, 0.6362, 0.5004], ["O", 0.7733, 0.7115, 0.3425], ["O", 0.5023, 0.9858, 0.2396], ["Si", 0.94, 0.194, 0.8077], ["Nb", 0.2059, 0.0766, 0.4863], ["O", 0.7409, 0.4297, 0.5788], ["O", 0.8438, 0.365, 0.2791], ["O", 0.4827, 0.9693, 0.7702], ["Nb", 0.3305, 0.9209, 0.2582], ["Nb", 0.9743, 0.0629, 0.0387], ["O", 0.7345, 0.8399, 0.8291], ["Nb", 0.6651, 0.1979, 0.7831], ["O", 0.6346, 0.7854, 0.5344], ["O", 0.8459, 0.5102, 0.9035], ["Nb", 0.5149, 0.7011, 0.5939], ["O", 0.0714, 0.6628, 0.8705], ["O", 0.0822, 0.9986, 0.448], ["O", 0.626, 0.5925, 0.9518], ["O", 0.8591, 0.73, 0.0243], ["O", 0.6322, 0.3126, 0.2728], ["Nb", 0.9532, 0.6098, 0.9692], ["O", 0.443, 0.6436, 0.4692], ["O", 0.7636, 0.3621, 0.0618], ["O", 0.8724, 0.9857, 0.9624], ["O", 0.0068, 0.1755, 0.9244], ["O", 0.342, 0.5469, 0.6595], ["Si", 0.2966, 0.2754, 0.0512], ["O", 0.4091, 0.5807, 0.8861], ["O", 0.2768, 0.0047, 0.6246], ["O", 0.728, 0.1029, 0.2528], ["Nb", 0.3452, 0.4508, 0.8142], ["Nb", 0.5981, 0.9149, 0.8649], ["O", 0.1121, 0.9809, 0.0128], ["O", 0.894, 0.1833, 0.1214], ["O", 0.6193, 0.2422, 0.6437], ["O", 0.9569, 0.7854, 0.2198], ["O", 0.3585, 0.4849, 0.3355], ["O", 0.2233, 0.165, 0.0185], ["O", 0.6353, 0.177, 0.0872], ["Nb", 0.6985, 0.4516, 0.9425], ["O", 0.6729, 0.5066, 0.3828], ["Nb", 0.1116, 0.345, 0.6322], ["Nb", 0.5421, 0.4184, 0.3348], ["O", 0.2508, 0.378, 0.4923], ["Nb", 0.3264, 0.524, 0.5074], ["O", 0.3159, 0.9789, 0.1069], ["Nb", 0.2887, 0.3227, 0.3298], ["O", 0.6989, 0.0412, 0.7834], ["O", 0.1766, 0.891, 0.267], ["O", 0.0537, 0.7646, 0.4207], ["Si", 0.5038, 0.6562, 0.9498], ["O", 0.4211, 0.2219, 0.0747], ["O", 0.8741, 0.9052, 0.3995], ["Si", 0.0852, 0.7507, 0.7668], ["O", 0.0764, 0.6817, 0.6506], ["O", 0.5787, 0.5816, 0.6716], ["O", 0.1999, 0.6037, 0.4691], ["O", 0.5926, 0.9756, 0.0064], ["O", 0.1527, 0.1947, 0.5799], ["O", 0.2045, 0.8177, 0.7694], ["O", 0.5028, 0.424, 0.5056], ["Nb", 0.852, 0.933, 0.7619], ["O", 0.7903, 0.5839, 0.1734], ["O", 0.9863, 0.0072, 0.2042], ["Nb", 0.3913, 0.6203, 0.2051], ["O", 0.6659, 0.3866, 0.8027], ["O", 0.52, 0.7756, 0.8843], ["O", 0.2025, 0.4036, 0.7435], ["O", 0.9801, 0.84, 0.7773], ["O", 0.8766, 0.6888, 0.5503], ["O", 0.5462, 0.1923, 0.8873], ["O", 0.7153, 0.8739, 0.1716], ["O", 0.8145, 0.9048, 0.6175]]}, "structure_after_r2scan": {"lattice_angstrom": [[12.186, -0.059, 0.241], [-0.059, 11.679, 0.205], [0.241, 0.205, 11.581]], "sites_fractional": [["Nb", 0.8001, 0.5004, 0.3513], ["O", 0.1998, 0.1969, 0.3686], ["Nb", 0.6091, 0.4189, 0.6081], ["O", 0.055, 0.4706, 0.5722], ["Si", 0.5437, 0.2342, 0.008], ["O", 0.9325, 0.5432, 0.4097], ["O", 0.4788, 0.6922, 0.0548], ["Nb", 0.0177, 0.9073, 0.3281], ["O", 0.3144, 0.0007, 0.3929], ["O", 0.2694, 0.5893, 0.1077], ["O", 0.9305, 0.082, 0.7541], ["Nb", 0.7566, 0.251, 0.1882], ["O", 0.4054, 0.7984, 0.664], ["O", 0.2909, 0.0066, 0.8801], ["O", 0.3663, 0.7614, 0.2617], ["Nb", 0.7962, 0.7965, 0.5033], ["Si", 0.2353, 0.035, 0.0049], ["Nb", 0.6249, 0.9995, 0.1685], ["Nb", 0.3308, 0.9251, 0.7438], ["Nb", 0.8148, 0.7412, 0.1909], ["O", 0.8085, 0.2377, 0.8447], ["O", 0.0127, 0.5152, 0.0849], ["O", 0.4635, 0.3697, 0.7306], ["O", 0.5736, 0.3666, 0.986], ["O", 0.4885, 0.488, 0.1695], ["O", 0.262, 0.3355, 0.1682], ["O", 0.9972, 0.2989, 0.7349], ["O", 0.3223, 0.3677, 0.9427], ["O", 0.4126, 0.28, 0.3442], ["Nb", 0.025, 0.633, 0.5172], ["O", 0.7771, 0.7124, 0.3648], ["O", 0.4943, 0.9707, 0.2407], ["Si", 0.9371, 0.2025, 0.8186], ["Nb", 0.2035, 0.0765, 0.4887], ["O", 0.7311, 0.4549, 0.5191], ["O", 0.8196, 0.3496, 0.3022], ["O", 0.4827, 0.9706, 0.7692], ["Nb", 0.323, 0.9142, 0.2566], ["Nb", 0.9735, 0.0671, 0.0511], ["O", 0.7446, 0.8477, 0.8573], ["Nb", 0.6731, 0.2034, 0.7725], ["O", 0.6381, 0.7946, 0.551], ["O", 0.8562, 0.5002, 0.8982], ["Nb", 0.5131, 0.7064, 0.5986], ["O", 0.0788, 0.6562, 0.8799], ["O", 0.0845, 0.9909, 0.4629], ["O", 0.6408, 0.5867, 0.9418], ["O", 0.8664, 0.712, 0.0356], ["O", 0.6128, 0.3043, 0.2632], ["Nb", 0.9579, 0.5943, 0.9757], ["O", 0.4468, 0.6583, 0.4695], ["O", 0.761, 0.363, 0.0668], ["O", 0.8773, 0.9855, 0.9768], ["O", 0.0018, 0.1883, 0.9367], ["O", 0.3424, 0.5547, 0.656], ["Si", 0.3069, 0.2773, 0.0501], ["O", 0.4332, 0.5724, 0.8714], ["O", 0.2827, 0.0151, 0.6249], ["O", 0.7073, 0.0917, 0.2594], ["Nb", 0.3608, 0.4497, 0.7997], ["Nb", 0.6027, 0.9186, 0.8577], ["O", 0.1101, 0.9891, 0.016], ["O", 0.8802, 0.1771, 0.1334], ["O", 0.6388, 0.2474, 0.625], ["O", 0.9467, 0.8042, 0.2197], ["O", 0.3543, 0.5018, 0.3308], ["O", 0.2264, 0.1723, 0.0215], ["O", 0.6356, 0.1639, 0.0792], ["Nb", 0.7087, 0.4444, 0.9286], ["O", 0.6383, 0.525, 0.3381], ["Nb", 0.1208, 0.3456, 0.6397], ["Nb", 0.5286, 0.4216, 0.311], ["O", 0.2475, 0.3919, 0.4945], ["Nb", 0.318, 0.5467, 0.4978], ["O", 0.3103, 0.9782, 0.1051], ["Nb", 0.2793, 0.3321, 0.3318], ["O", 0.7023, 0.0432, 0.7754], ["O", 0.173, 0.8852, 0.2749], ["O", 0.0377, 0.7534, 0.4143], ["Si", 0.5231, 0.6521, 0.93], ["O", 0.4253, 0.2167, 0.0716], ["O", 0.8748, 0.9105, 0.4139], ["Si", 0.0908, 0.7552, 0.7784], ["O", 0.0735, 0.6973, 0.656], ["O", 0.5776, 0.5747, 0.6617], ["O", 0.1959, 0.6238, 0.4744], ["O", 0.5803, 0.9623, 0.0048], ["O", 0.1504, 0.1961, 0.5873], ["O", 0.2086, 0.8208, 0.7769], ["O", 0.5046, 0.4229, 0.4949], ["Nb", 0.8633, 0.933, 0.7834], ["O", 0.8068, 0.5746, 0.2034], ["O", 0.0006, 0.0226, 0.2196], ["Nb", 0.386, 0.619, 0.1765], ["O", 0.6771, 0.39, 0.7796], ["O", 0.5438, 0.7649, 0.8455], ["O", 0.2175, 0.3898, 0.7452], ["O", 0.9903, 0.8449, 0.8005], ["O", 0.8733, 0.682, 0.5737], ["O", 0.5506, 0.1867, 0.8747], ["O", 0.707, 0.8585, 0.1753], ["O", 0.8292, 0.898, 0.6382]]}, "run_times": ["r²SCAN and HSE06 on the channel's crystal in our DFT code (8 atoms): 26 s on 16 vCPUs (Intel Xeon).", "melt and quench of the insulator on the channel with PET-MAD, 10 runs (223 atoms): 582 to 1,445 s each on 16 vCPUs (AMD EPYC, Intel Xeon).", "r²SCAN relaxation of the stack in our DFT code, 10 runs (223 atoms): 152 to 342 s each on 16 vCPUs (AMD EPYC, Intel Xeon).", "melt, quench and vibrations of the glass with PET-MAD, on its energy's gradient, 6 runs (102 atoms): 3,851 to 4,042 s each on 4 vCPUs (AMD EPYC).", "r²SCAN relaxation of the glass in our DFT code, 6 runs (102 atoms): 176 to 1,251 s each on 16 vCPUs (AMD EPYC, Intel Xeon).", "levels of the glass in our DFT code, once with HSE06 and twice with dielectric-dependent PBE0, 6 runs (102 atoms): 224 to 452 s each on 16 vCPUs (AMD EPYC, Intel Xeon)."]}